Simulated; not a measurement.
{"material": "amorphous SiO₂/largely crystalline HfO₂ with an oxide layer of 75% Lu and 25% Ca", "family": "dipole layers between amorphous silica and largely crystalline hafnia", "design": {"dopant": "Ca", "codopant": "Lu", "share": 75}, "added_cations_1e14_per_cm2": {"Ca": 1.81, "Lu": 5.44}, "method": "Learned potentials made this structure. NEP89 quenched the two films, and PET-MAD relaxed them, and then, with every mass set to 25 u, melted the middle of the stack at 5000 K, held it at 3200 K for 4.5 ps, cooled it to 1400 K in 9 ps and then to 100 K, and relaxed it. r²SCAN at 500 eV (PAW, Γ point, dipole correction) then relaxed it for up to 12 steps, towards 0.12 eV/Å. Atoms tagged 0 stayed where the potentials put them, and those tagged 2 moved as one body. The undoped stacks' and crystalline oxides' values were calculated beforehand in the DFT code, with the same PAW files. A threshold shift is the vacuum step of a blank, which is the same stack with a layer of HfO₂, less this stack's.", "check_against_measurements": "This method missed its check: for six elements, differences between mean shifts were 0.32 V off, where 0.25 was allowed and predicting no change gives 0.44. That supports a large change's direction, and not its size. The other quantities are unchecked. No measured shift was compared for Ca. No measured shift was compared for Lu.", "limits": "There is no silicon channel, gate metal or fixed charge, and the layer was put at the interface by hand. The potentials have no explicit long-range electrostatics. PET-MAD's energies favour large dipoles more than r²SCAN's do, so it probably exaggerates differences between layers. The slab's free faces can set its gap. The melt's height is fixed by an assumed volume for each oxide, which the added thickness mostly repeats.", "note": "This is one small glass. Its step scatters from glass to glass by 0.6 to 1.2 V, depending on the layer, so only the mean of many is a prediction. A state's shares are as the DFT code divides it among the atoms, and another division would give other shares.", "zero_of_the_shifts": "The blank only adds HfO₂ to HfO₂, which should shift nothing, yet its vacuum step lies 0.26 ± 0.05 V from that of the stack with no layer, for an unknown cause. So the zero of these shifts is unsure by about that much, and those from the blank were mostly more negative than the measured ones.", "threshold_shift_of_all_cells_V": {"mean": -0.442, "standard_error": 0.078, "cells": 128, "mean_from_the_stack_with_no_layer": -0.178}, "r2SCAN": {"vacuum_step_hafnia_less_silica_eV": 1.389, "slab_gap_eV": 1.341, "highest_filled_state_shares": {"Si": 0.0, "O": 0.95, "Hf": 0.05, "Lu": 0.0, "Ca": 0.0}, "lowest_empty_state_shares": {"Si": 0.55, "O": 0.45, "Hf": 0.0, "Lu": 0.0, "Ca": 0.0}, "threshold_shift_V": -2.01, "largest_force_left_eV_per_angstrom": 0.068, "dopants": {"Ca": {"effective_coordination_number": 5.19, "oxygen_bond_angstrom": 2.357, "share_of_its_oxygens_on_Si": 0.4, "share_of_its_oxygens_on_Hf": 0.5}, "Lu": {"effective_coordination_number": 5.16, "oxygen_bond_angstrom": 2.222, "share_of_its_oxygens_on_Si": 0.74, "share_of_its_oxygens_on_Hf": 0.35}}, "Si_O_Si_bridges": 39, "oxygens_on_one_Si": 17, "O_O_bonds": 0}, "structure_from_the_learned_potentials": {"cell_angstrom": [10.5, 10.5, 29.0], "elements": "Si O O Si Si O O O O Si O O O Si O Si O Si O O O O Si O Si Si Si Si O O Si O O O Si Si Si Si O O O O Si O O O Si O O O O O O O O Si O O O O O O O O O Si O Si O Si O Si O O O Hf O O Hf O Hf Hf Hf O O Hf Hf O Hf O O O Hf O Hf O O O O O Hf Hf O O Hf O Hf O O O O O O Hf Hf O O Hf O O O O O Hf O Hf O O O Hf O Hf O O O Hf Hf O O Hf O O O O Lu O O O O Ca Lu Lu Lu Lu O O O O O Ca O O Lu", "tags": "0111101011101010110111000111001100110100100001010011111111011110001000012122112121212112222112111121222122111121111221221211222222122112121121211111111111111111111", "positions_angstrom": [[6.169, 8.598, 8.423], [0.928, 10.394, 11.262], [9.741, 3.161, 9.607], [9.85, 9.957, 10.996], [5.807, 2.722, 13.932], [3.147, 6.063, 6.664], [2.807, 5.075, 10.728], [7.966, 6.501, 5.92], [5.344, 7.944, 9.68], [0.385, 9.222, 16.576], [9.943, 1.918, 14.821], [3.481, 0.656, 8.083], [5.821, 4.269, 13.385], [1.668, 5.991, 7.354], [7.45, 6.639, 10.155], [1.436, 3.488, 6.054], [5.704, 0.287, 16.546], [1.71, 1.165, 11.937], [7.749, 8.847, 8.614], [0.361, 0.826, 18.43], [5.334, 1.006, 10.093], [3.798, 5.832, 14.092], [9.06, 3.06, 6.4], [9.16, 4.525, 7.045], [2.323, 1.757, 8.271], [10.282, 3.453, 11.122], [3.946, 4.114, 10.009], [1.517, 5.665, 10.087], [2.502, 4.258, 5.041], [5.231, 5.897, 5.264], [8.542, 7.656, 9.408], [5.88, 1.67, 12.63], [0.892, 1.212, 8.793], [1.892, 6.64, 8.834], [5.799, 6.486, 10.269], [0.991, 2.37, 14.644], [6.396, 6.218, 6.408], [6.084, 9.702, 15.378], [6.425, 4.864, 7.345], [9.197, 1.808, 7.434], [0.174, 8.07, 15.498], [5.918, 7.503, 7.263], [6.14, 3.351, 6.768], [2.119, 2.193, 6.719], [5.834, 2.175, 7.837], [3.118, 3.059, 9.044], [3.899, 4.96, 5.691], [5.233, 6.308, 11.752], [10.445, 3.09, 5.46], [4.702, 3.563, 6.019], [5.046, 5.204, 9.492], [3.311, 1.012, 11.678], [0.206, 5.128, 10.759], [9.217, 3.092, 12.214], [6.2, 6.683, 14.148], [4.76, 1.676, 11.429], [4.572, 3.266, 11.197], [9.25, 0.564, 9.91], [7.493, 2.953, 5.885], [1.174, 2.595, 11.295], [1.837, 9.956, 16.542], [9.65, 8.42, 10.347], [9.11, 1.172, 20.192], [9.209, 6.753, 8.251], [0.376, 6.528, 6.433], [5.028, 0.92, 8.502], [9.115, 10.035, 12.415], [9.854, 1.72, 8.916], [5.696, 10.062, 8.002], [9.309, 6.097, 6.803], [1.32, 4.409, 7.414], [5.192, 5.807, 13.286], [7.391, 10.304, 22.141], [7.383, 8.997, 18.505], [2.138, 2.568, 23.906], [5.642, 3.94, 22.431], [9.024, 4.515, 16.471], [4.557, 9.284, 14.939], [3.893, 6.524, 23.534], [2.098, 8.919, 20.26], [2.141, 3.938, 22.433], [5.717, 10.249, 18.576], [9.141, 9.19, 22.434], [5.584, 1.193, 19.935], [5.644, 5.378, 23.957], [7.369, 2.337, 19.852], [0.376, 7.456, 19.814], [7.39, 7.778, 21.95], [0.393, 6.525, 23.534], [0.388, 7.777, 21.949], [9.141, 7.82, 23.907], [5.618, 8.93, 20.297], [2.162, 10.275, 18.717], [5.643, 0.128, 23.956], [1.962, 4.917, 18.45], [4.365, 6.606, 17.973], [2.222, 6.431, 19.79], [9.099, 3.693, 20.254], [2.138, 7.818, 23.909], [7.558, 0.986, 18.264], [2.14, 9.189, 22.435], [7.393, 6.525, 23.533], [3.886, 7.777, 21.95], [3.687, 1.095, 18.082], [0.392, 1.276, 23.531], [0.391, 10.303, 22.143], [0.382, 2.282, 19.877], [5.642, 6.37, 20.082], [2.132, 3.694, 20.27], [0.397, 8.79, 18.209], [0.388, 2.527, 21.947], [5.616, 5.056, 16.299], [1.282, 3.913, 14.227], [9.074, 4.938, 18.524], [7.369, 7.483, 19.846], [9.141, 0.128, 23.957], [3.885, 2.527, 21.948], [5.656, 5.018, 18.44], [0.393, 5.054, 22.144], [2.142, 0.127, 23.958], [9.445, 10.021, 16.531], [5.639, 2.57, 23.902], [9.13, 6.402, 20.096], [3.987, 7.601, 19.745], [2.144, 5.377, 23.959], [3.892, 1.276, 23.532], [9.139, 2.57, 23.903], [3.892, 5.053, 22.144], [5.639, 7.819, 23.905], [9.142, 3.941, 22.431], [7.345, 3.593, 18.276], [7.392, 1.276, 23.53], [3.891, 10.303, 22.144], [2.193, 1.196, 20.146], [0.232, 6.138, 18.191], [5.641, 9.191, 22.433], [3.853, 2.436, 19.761], [7.387, 2.529, 21.947], [5.61, 3.69, 20.233], [9.1, 10.216, 18.732], [9.143, 5.378, 23.957], [9.258, 8.91, 20.292], [7.392, 5.056, 22.141], [3.828, 3.864, 18.264], [3.566, 0.634, 15.919], [7.415, 6.17, 18.236], [1.539, 1.246, 13.526], [2.043, 2.207, 15.876], [4.509, 2.352, 14.771], [8.561, 2.234, 16.596], [4.824, 7.092, 15.891], [8.483, 1.363, 13.363], [7.47, 5.06, 15.106], [3.216, 4.1, 15.348], [2.259, 5.432, 16.553], [3.943, 9.127, 18.354], [0.361, 3.597, 18.338], [7.243, 2.692, 14.679], [8.855, 6.437, 14.396], [0.233, 5.752, 15.475], [6.737, 8.329, 15.98], [7.242, 10.27, 14.383], [8.61, 8.434, 14.789]]}, "structure_after_r2SCAN": {"cell_angstrom": [10.5, 10.5, 29.0], "elements": "Si O O Si Si O O O O Si O O O Si O Si O Si O O O O Si O Si Si Si Si O O Si O O O Si Si Si Si O O O O Si O O O Si O O O O O O O O Si O O O O O O O O O Si O Si O Si O Si O O O Hf O O Hf O Hf Hf Hf O O Hf Hf O Hf O O O Hf O Hf O O O O O Hf Hf O O Hf O Hf O O O O O O Hf Hf O O Hf O O O O O Hf O Hf O O O Hf O Hf O O O Hf Hf O O Hf O O O O Lu O O O O Ca Lu Lu Lu Lu O O O O O Ca O O Lu", "tags": "0111101011101010110111000111001100110100100001010011111111011110001000012122112121212112222112111121222122111121111221221211222222122112121121211111111111111111111", "positions_angstrom": [[6.169, 8.598, 8.423], [0.881, 10.446, 11.294], [9.738, 3.175, 9.573], [9.803, 10.01, 11.022], [5.73, 2.853, 13.942], [3.147, 6.063, 6.664], [2.786, 5.076, 10.717], [7.966, 6.501, 5.92], [5.328, 7.971, 9.666], [0.309, 9.421, 16.63], [9.879, 2.091, 14.865], [3.481, 0.656, 8.083], [5.704, 4.386, 13.371], [1.668, 5.991, 7.354], [7.421, 6.652, 10.141], [1.436, 3.488, 6.054], [5.646, 0.45, 16.575], [1.652, 1.234, 11.964], [7.749, 8.847, 8.614], [0.263, 1.071, 18.468], [5.287, 1.01, 10.102], [3.647, 5.938, 14.042], [9.06, 3.06, 6.4], [9.16, 4.525, 7.045], [2.323, 1.757, 8.271], [10.242, 3.486, 11.102], [3.933, 4.142, 9.984], [1.501, 5.69, 10.106], [2.502, 4.258, 5.041], [5.231, 5.897, 5.264], [8.537, 7.664, 9.425], [5.817, 1.76, 12.658], [0.892, 1.212, 8.793], [1.892, 6.64, 8.834], [5.766, 6.516, 10.273], [0.926, 2.537, 14.655], [6.396, 6.218, 6.408], [5.984, 9.852, 15.419], [6.425, 4.864, 7.345], [9.197, 1.808, 7.434], [0.12, 8.257, 15.553], [5.918, 7.503, 7.263], [6.14, 3.351, 6.768], [2.119, 2.193, 6.719], [5.834, 2.175, 7.837], [3.111, 3.084, 9.007], [3.899, 4.96, 5.691], [5.155, 6.366, 11.73], [10.445, 3.09, 5.46], [4.702, 3.563, 6.019], [5.015, 5.248, 9.46], [3.256, 1.081, 11.696], [0.179, 5.157, 10.75], [9.153, 3.133, 12.168], [6.042, 6.83, 14.147], [4.724, 1.709, 11.444], [4.582, 3.291, 11.142], [9.228, 0.565, 9.874], [7.493, 2.953, 5.885], [1.137, 2.641, 11.259], [1.746, 10.17, 16.576], [9.616, 8.454, 10.375], [9.015, 1.418, 20.235], [9.209, 6.753, 8.251], [0.376, 6.528, 6.433], [5.028, 0.92, 8.502], [9.033, 10.16, 12.407], [9.854, 1.72, 8.916], [5.696, 10.062, 8.002], [9.309, 6.097, 6.803], [1.32, 4.409, 7.414], [5.066, 5.92, 13.294], [7.298, 10.565, 22.179], [7.296, 9.237, 18.547], [2.044, 2.829, 23.944], [5.548, 4.201, 22.469], [8.921, 4.736, 16.503], [4.454, 9.479, 14.957], [3.8, 6.784, 23.572], [2.006, 9.173, 20.299], [2.048, 4.199, 22.471], [5.63, 10.49, 18.635], [9.047, 9.451, 22.472], [5.491, 1.446, 19.981], [5.551, 5.639, 23.995], [7.273, 2.584, 19.898], [0.281, 7.699, 19.871], [7.297, 8.039, 21.987], [0.3, 6.786, 23.572], [0.295, 8.038, 21.987], [9.048, 8.08, 23.945], [5.524, 9.182, 20.323], [2.067, 10.526, 18.774], [5.55, 0.389, 23.994], [1.867, 5.17, 18.5], [4.267, 6.845, 18.011], [2.133, 6.686, 19.823], [9.004, 3.945, 20.282], [2.045, 8.079, 23.947], [7.463, 1.227, 18.308], [2.047, 9.45, 22.473], [7.3, 6.786, 23.571], [3.793, 8.038, 21.988], [3.613, 1.338, 18.123], [0.298, 1.536, 23.569], [0.298, 10.564, 22.181], [0.286, 2.534, 19.916], [5.538, 6.616, 20.124], [2.032, 3.953, 20.293], [0.326, 9.024, 18.257], [0.294, 2.787, 21.985], [5.446, 5.243, 16.311], [1.206, 4.072, 14.224], [8.976, 5.19, 18.579], [7.269, 7.725, 19.889], [9.048, 0.389, 23.995], [3.792, 2.787, 21.986], [5.556, 5.253, 18.499], [0.3, 5.315, 22.182], [2.049, 0.388, 23.996], [9.354, 10.194, 16.57], [5.545, 2.831, 23.94], [9.032, 6.646, 20.13], [3.888, 7.857, 19.788], [2.051, 5.638, 23.996], [3.798, 1.537, 23.57], [9.045, 2.831, 23.941], [3.798, 5.314, 22.181], [5.546, 8.08, 23.943], [9.048, 4.201, 22.469], [7.246, 3.835, 18.308], [7.299, 1.537, 23.568], [3.797, 10.563, 22.182], [2.101, 1.448, 20.183], [0.14, 6.38, 18.228], [5.548, 9.451, 22.47], [3.761, 2.682, 19.804], [7.294, 2.79, 21.984], [5.512, 3.949, 20.259], [9.008, 10.458, 18.79], [9.049, 5.639, 23.995], [9.177, 9.156, 20.327], [7.299, 5.316, 22.179], [3.728, 4.102, 18.292], [3.498, 0.803, 15.998], [7.308, 6.407, 18.269], [1.426, 1.377, 13.534], [1.985, 2.381, 15.875], [4.433, 2.493, 14.781], [8.505, 2.477, 16.675], [4.641, 7.273, 15.915], [8.431, 1.479, 13.442], [7.344, 5.258, 15.174], [3.164, 4.27, 15.442], [2.183, 5.655, 16.571], [3.846, 9.374, 18.381], [0.267, 3.841, 18.363], [7.173, 2.857, 14.678], [8.736, 6.63, 14.458], [0.145, 5.93, 15.524], [6.595, 8.464, 16.019], [7.158, 10.397, 14.419], [8.529, 8.611, 14.902]]}, "run_times": ["melt and quench of 2 cells with the learned potential PET-MAD, 64 runs (163 atoms): 2,431 to 6,362 s each on 4 vCPUs (AMD EPYC, Intel Xeon).", "r²SCAN relaxation, 128 runs (163 atoms): 152 to 1,458 s each on 16 vCPUs (AMD EPYC, Intel Xeon).", "HSE06 single point, 4 runs (163 atoms): 861 to 1,273 s each on 16 vCPUs (AMD EPYC, Intel Xeon)."]}